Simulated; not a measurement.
{"formula": "TaGaAl2", "space_group": "I4/mmm", "property": "electric field gradients and quadrupole couplings", "method": {"name": "r²SCAN", "program": "dft", "known_error": "In our tests on 74 crystals, 83 quadrupole couplings of various elements lay typically 10% from the measured ones, and within 25% four times in five, though small ones can be far off."}, "notes": ["The gradients are for atoms at rest. Vzz is the tensor's principal value of largest size. A coupling is the size of eQVzz/h, for the isotope's tabulated quadrupole moment Q (Stone, IAEA, INDC(NDS)-0833, 2021).", "Spin–orbit coupling is left out, which can move the gradients at and beside Ta. In our tests it moved some heavy elements' by next to nothing, and Bi's in Bi₂Se₃ by over half."], "caution": "Some of these results are doubtful; see the notes after them.", "values": {"sites": {"Ta": {"Vzz_1e21_V_per_m2": -25.8, "asymmetry": 0.0, "isotope": "181Ta", "quadrupole_coupling_size_MHz": 1975, "highest_NQR_line_MHz": 423}, "Ga": {"Vzz_1e21_V_per_m2": 12.8, "asymmetry": 0.0, "isotope": "69Ga", "quadrupole_coupling_size_MHz": 52.9, "highest_NQR_line_MHz": 26.5}, "Al": {"Vzz_1e21_V_per_m2": -0.44, "asymmetry": 0.0, "Vzz_axis": "along c", "isotope": "27Al", "quadrupole_coupling_size_MHz": 1.56, "highest_NQR_line_MHz": 0.467}}}, "structure": {"cell": {"a": 3.815, "c": 8.59}, "sites": [["Ta", "2a", 0, 0, 0], ["Ga", "2b", 0, 0, 0.5], ["Al", "4d", 0, 0.5, 0.25]], "relaxed_in": "r²SCAN", "starting_structure": "a calculated one from the Open Quantum Materials Database"}, "ground_state": {"method": "r²SCAN", "program": "dft", "energy_above_hull_meV_per_atom": 0, "magnetic_order": "none"}, "notes_on_the_results": {"notes": ["By Löwdin's projections, Al's p orbital along the axis of Vzz holds 0.76 electrons, and the two across it 0.71 each on average. These counts move charge from anions to cations, so they compare only between sites with like neighbours, and to about 0.03 electron. In our tests an imbalance of under 0.2 electron followed the gradient poorly.", "At Ta and Ga, a coarser mesh of k-points may change the gradient by up to a quarter, or by 0.04 × 10²¹ V/m² where it is small."]}, "run_times": {"this_property": ["r²SCAN single point with electric field gradients (4 atoms, 16,200 k-points): 10 s on 16 vCPUs (AMD EPYC).", "r²SCAN single point with electric field gradients (4 atoms, 6,615 k-points): 14 s on 4 vCPUs (AMD EPYC).", "r²SCAN single point (4 atoms, 3,888 k-points): 11 s on 4 vCPUs (AMD EPYC).", "Together these used 4.3 vCPU-minutes."]}}